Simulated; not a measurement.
{"series": "Binding of C₃H₃N₂⁻, to give M(I) with 2 × imidazole, at a net charge of −1", "what_changes": "the element M", "about": "These values are gathered from the members' own records, and the series may have further members that aren't given here. A pair of members is compared in the methods that have both. The methods disagree on it if two put it in opposite orders, each by more than any stated margin, and it's otherwise too close to tell if one is within that margin. Signs are counted likewise. A percentage is null where the mean size is within the margin. Agreement between methods doesn't show that they're right.", "quantities": [{"quantity": "log₁₀ K of binding, with 12 outer waters", "methods_and_checks": ["Single points in def2-TZVPD and SMD water, with any CCSD(T) in a local approximation (DLPNO) and near its basis limit, on B3LYP-D4's structures and vibrations of the lowest forms that a learned potential proposed, at 25 °C. Any CCSD(T) has ωB97M-V's outer waters. All methods share their arrangements, which scatter by about 6 kJ/mol a solute, so small differences between members may be chance. Against 553 binding constants that were measured, or follow from measured constants, ωB97M-V's values with 12 outer waters were 2.5 powers of ten off on average (50% of their mean size), with a mean error of +1.8. The other methods' average misses were: PBE0-D3(BJ) 3.3, r²SCAN-D4 2.9, CCSD(T) 2.5 (on 131). Between like-charged cases that differ only in the ion or the ligand, the 2741 changes were off by 67% of their measured mean size, and 92% of the 1754 of a power of ten or more had the right sign. Within one oxidation state, the 2708 changes were off by 67% of their measured mean size, and 92% of the 1736 of a power of ten or more had the right sign. The check of ωB97M-V, whose marks were 2 powers of ten, 50% and 85%, was missed."], "members": [{"member": "Cu", "note": "[Cu(C₃H₄N₂)(OH)] + C₃H₃N₂⁻ ⇌ [Cu(C₃H₃N₂)₂]⁻ + H₂O.", "ωB97M-V": 4.4, "PBE0-D3(BJ)": 4.2, "r²SCAN-D4": 3.5, "CCSD(T)": 5.2}, {"member": "Ag", "note": "[Ag(C₃H₄N₂)(OH)] + C₃H₃N₂⁻ ⇌ [Ag(C₃H₃N₂)₂]⁻ + H₂O.", "ωB97M-V": 5.1, "PBE0-D3(BJ)": 5.2, "r²SCAN-D4": 4.6, "CCSD(T)": 6.0}, {"member": "Au", "note": "[Au(C₃H₄N₂)(OH)] + C₃H₃N₂⁻ ⇌ [Au(C₃H₃N₂)₂]⁻ + H₂O.", "ωB97M-V": 9.6, "PBE0-D3(BJ)": 10.6, "r²SCAN-D4": 9.7, "CCSD(T)": 10.6}], "agreement": {"margin": 0.5, "all methods": {"on_each_member's_sign": {"agree": 3, "disagree": 0}, "on_each_pair's_order": {"agree": 3, "disagree": 0}}, "PBE0-D3(BJ) against ωB97M-V": {"on_each_member's_sign": {"agree": 3, "disagree": 0}, "on_each_pair's_order": {"agree": 3, "disagree": 0}, "mean_difference": 0.3, "mean_absolute_difference_as_percent_of_the_mean_size": 6.8, "mean_absolute_difference_in_changes_between_members_as_percent_of_their_mean_size": 23.1}, "r²SCAN-D4 against ωB97M-V": {"on_each_member's_sign": {"agree": 3, "disagree": 0}, "on_each_pair's_order": {"agree": 3, "disagree": 0}, "mean_difference": -0.433, "mean_absolute_difference_as_percent_of_the_mean_size": 7.9, "mean_absolute_difference_in_changes_between_members_as_percent_of_their_mean_size": 19.2}, "CCSD(T) against ωB97M-V": {"on_each_member's_sign": {"agree": 3, "disagree": 0}, "on_each_pair's_order": {"agree": 3, "disagree": 0}, "mean_difference": 0.9, "mean_absolute_difference_as_percent_of_the_mean_size": 14.1, "mean_absolute_difference_in_changes_between_members_as_percent_of_their_mean_size": 3.8}}}, {"quantity": "log₁₀ K of binding, with no outer waters", "methods_and_checks": ["Single points in def2-TZVPD and SMD water, with any CCSD(T) in a local approximation (DLPNO) and near its basis limit, on B3LYP-D4's structures and vibrations of the lowest forms that a learned potential proposed, at 25 °C. Each species' form was chosen by ωB97M-V, allowing for outer waters, and so needn't be its lowest without them, or in another method. Against 553 binding constants that were measured, or follow from measured constants, ωB97M-V's values with no outer waters were 9.3 powers of ten off on average (185% of their mean size), with a mean error of +9.3. The other methods' average misses were: PBE0-D3(BJ) 10.0, r²SCAN-D4 10.1, LC-ωPBE-D3(BJ) 10.4, CCSD(T) 9.1 (on 188). Between like-charged cases that differ only in the ion or the ligand, the 2741 changes were off by 121% of their measured mean size, and 93% of the 1754 of a power of ten or more had the right sign. Within one oxidation state, the 2708 changes were off by 120% of their measured mean size, and 93% of the 1736 of a power of ten or more had the right sign. The check of ωB97M-V, whose marks were 2 powers of ten, 50% and 85%, was missed."], "members": [{"member": "Cu", "note": "[Cu(C₃H₄N₂)(OH)] + C₃H₃N₂⁻ ⇌ [Cu(C₃H₃N₂)₂]⁻ + H₂O.", "ωB97M-V": 7.3, "PBE0-D3(BJ)": 7.9, "r²SCAN-D4": 7.4, "LC-ωPBE-D3(BJ)": 7.4, "CCSD(T)": 8.0}, {"member": "Ag", "note": "[Ag(C₃H₄N₂)(OH)] + C₃H₃N₂⁻ ⇌ [Ag(C₃H₃N₂)₂]⁻ + H₂O.", "ωB97M-V": 8.5, "PBE0-D3(BJ)": 9.2, "r²SCAN-D4": 8.7, "LC-ωPBE-D3(BJ)": 8.6, "CCSD(T)": 9.4}, {"member": "Au", "note": "[Au(C₃H₄N₂)(OH)] + C₃H₃N₂⁻ ⇌ [Au(C₃H₃N₂)₂]⁻ + H₂O.", "ωB97M-V": 10.4, "PBE0-D3(BJ)": 11.0, "r²SCAN-D4": 10.3, "LC-ωPBE-D3(BJ)": 10.6, "CCSD(T)": 11.5}], "agreement": {"margin": 0.5, "all methods": {"on_each_member's_sign": {"agree": 3, "disagree": 0}, "on_each_pair's_order": {"agree": 3, "disagree": 0}}, "PBE0-D3(BJ) against ωB97M-V": {"on_each_member's_sign": {"agree": 3, "disagree": 0}, "on_each_pair's_order": {"agree": 3, "disagree": 0}, "mean_difference": 0.633, "mean_absolute_difference_as_percent_of_the_mean_size": 7.3, "mean_absolute_difference_in_changes_between_members_as_percent_of_their_mean_size": 3.2}, "r²SCAN-D4 against ωB97M-V": {"on_each_member's_sign": {"agree": 3, "disagree": 0}, "on_each_pair's_order": {"agree": 3, "disagree": 0}, "mean_difference": 0.0667, "mean_absolute_difference_as_percent_of_the_mean_size": 1.5, "mean_absolute_difference_in_changes_between_members_as_percent_of_their_mean_size": 9.7}, "LC-ωPBE-D3(BJ) against ωB97M-V": {"on_each_member's_sign": {"agree": 3, "disagree": 0}, "on_each_pair's_order": {"agree": 3, "disagree": 0}, "mean_difference": 0.133, "mean_absolute_difference_as_percent_of_the_mean_size": 1.5, "mean_absolute_difference_in_changes_between_members_as_percent_of_their_mean_size": 3.2}, "CCSD(T) against ωB97M-V": {"on_each_member's_sign": {"agree": 3, "disagree": 0}, "on_each_pair's_order": {"agree": 3, "disagree": 0}, "mean_difference": 0.9, "mean_absolute_difference_as_percent_of_the_mean_size": 10.3, "mean_absolute_difference_in_changes_between_members_as_percent_of_their_mean_size": 12.9}}}, {"quantity": "the product's shortest bond from the centre to that ligand, in Å", "methods_and_checks": ["B3LYP-D4 in C-PCM water, with no outer waters. Each species' form was chosen by ωB97M-V, allowing for outer waters, and so needn't be its lowest without them, or in another method."], "members": [{"member": "Cu", "note": "In [Cu(C₃H₃N₂)₂]⁻.", "B3LYP-D4": 1.878}, {"member": "Ag", "note": "In [Ag(C₃H₃N₂)₂]⁻.", "B3LYP-D4": 2.077}, {"member": "Au", "note": "In [Au(C₃H₃N₂)₂]⁻.", "B3LYP-D4": 2.026}]}]}